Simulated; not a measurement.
{"formula": "LuAlO3", "space_group": "Cmcm", "property": "refractive index and optical absorption", "method": {"name": "r²SCAN by independent particles, moved to HSE06's gap, without excitons, local fields, phonons or spin–orbit coupling", "program": "dft", "known_error": "In our tests on 54 crystals with direct gaps over 1.2 eV, it missed the refractive index measured below the gap by 3% on average, while Abbe numbers were about a quarter too high, and absorption near the edge was often only half the measured."}, "notes": ["r²SCAN puts lutetium's filled 4f level too high, so it may form the valence top here or mix into it, where a real crystal's doesn't.", "The remaining notes are on the crystal's structure and ground state.", "The gap in r²SCAN is typically 20 to 30% too narrow, by our tests."], "caution": "Some of these results are doubtful; see the notes after them.", "structure": {"cell": {"a": 11.059, "b": 6.355, "c": 10.317}, "sites": [["Lu", "4a", 0, 0, 0], ["Lu", "8e", 0.3323, 0, 0], ["Al", "4c", 0, 0.3804, 0.25], ["Al", "8g", 0.1397, 0.8063, 0.25], ["O", "4c", 0, 0.9461, 0.25], ["O", "8f", 0, 0.3169, 0.0831], ["O", "8g", 0.1361, 0.5272, 0.25], ["O", "16h", 0.1758, 0.1574, 0.5875]], "relaxed_in": "r²SCAN", "starting_structure": "a calculated one from the Materials Project"}, "values": {"refractive_index_at_long_wavelengths": 1.82, "electronic_permittivity": 3.29, "refractive_index_at_589_nm": 1.84, "refractive_index_at_589_nm_by_polarisation": {"along a": 1.84, "along b": 1.84, "along c": 1.83}, "birefringence_at_long_wavelengths": 0.012, "birefringence_at_589_nm": 0.012, "abbe_number": 55, "onset_of_direct_absorption_at_1_per_μm_eV": 5.89, "onset_above_band_gap_eV": 0.63, "onset_of_direct_absorption_at_10_per_μm_eV": 7.05, "direct_absorption_at_589_nm_per_μm": 0, "efficiency_of_an_ideal_solar_cell_0.5_μm_thick_by_direct_absorption_percent": 0.0}, "measured": ["Measured on LuAlO3 (Pnma): refractive index 1.94 (single crystal, at 365 nm, Ce-activated).", "Measured on LuAlO3 (Pnma): refractive index 1.94 (298 K, Ce-activated)."], "ground_state": {"method": "r²SCAN", "program": "dft", "energy_above_hull_meV_per_atom": 112, "magnetic_order": "none"}, "notes_on_the_results": {"notes": ["Every transition is moved up by 1.13 eV, which makes the least direct gap 5.26 eV, as in HSE06. That is also its band gap.", "The transition across r²SCAN's least direct gap, at Γ, is forbidden or nearly so: its Kane energy 2|p|²/m is under 0.01 eV. The first transition at that point whose mean Kane energy is 1 eV or more lies 0.61 eV higher.", "Direct absorption that is under 1 per μm, but can still matter in a thick piece, begins at the least direct gap of 5.26 eV.", "The polarisations' onsets lie close together: their spread, from where one reaches 1 per μm to where all do, is 0.07 eV.", "Up to 12 eV, the mean ε₂, smoothed by 0.1 eV, has peaks of 4.2 at 8.6 eV and 4.7 at 10.6 eV.", "Spin–orbit coupling, which is left out, narrows the band gap by 0.06 eV, and may move the onsets by as much.", "The onsets share the error of HSE06's gap. In our tests on crystals other than halides to which it gave 4 to 6 eV, HSE06 missed 14 measured band gaps by 0.4 eV on average, nearly always too narrow, and 28 edges of absorption by as much, either way.", "The remaining notes are on the crystal's structure and ground state.", "Started from a learned potential's guess instead, DFT relaxes the crystal into another form, with space group P6_3/mmc and 11.29 Å³ per atom, which is 29 meV per atom lower.", "Another structure of this formula, one from the Materials Project in space group Pnma, lies 104 meV per atom below the crystal."]}, "run_times": {"this_property": ["HSE06 single point with band energies (30 atoms, 18 k-points, bands at 4 k-points): 33 s on 16 vCPUs (AMD EPYC).", "r²SCAN single point with independent-particle optics (30 atoms, 48 k-points, 24-point k-mesh for the optics, 250 bands, k·p interpolation between the k-points): 4.4 min on 4 vCPUs (Intel Xeon).", "r²SCAN single point with independent-particle optics (30 atoms, 48 k-points, 1 k-point for the optics, 79 empty bands): 58 s on 4 vCPUs (Intel Xeon).", "Together these used 30 vCPU-minutes."]}}